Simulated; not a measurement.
{"formula": "TlUH2F8", "space_group": "P-1", "property": "effective masses", "method": {"name": "r²SCAN+rVV10 without spin–orbit coupling or phonons, as the bare bands' conductivity masses, averaged over each edge's carriers at 300 K", "program": "The DFT code and BoltzTraP2 26.3.1"}, "notes": ["A carrier's mass is the harmonic mean over directions.", "The distance to the next band is the least at one k-point, among the states within 0.1 eV of the edge.", "A density-of-states mass is that of one band with both spins which would hold as many carriers.", "The moments are held in their order, which a real crystal may have lost at 300 K. Another order, even of nearly the same energy, can halve or double a heavy mass.", "Values are capped at 50 mₑ. A heavier mass is only rough, and the interpolation's noise can make it far too light.", "In reality an actinide's 5f bands are much changed by spin–orbit coupling and by correlation, which are left out, so the figures for any edge that is made of them are only a rough guide.", "Coordinates of k are in the reciprocal axes of the conventional cell.", "The remaining notes are on the crystal's structure and ground state.", "A partly filled 5f shell has several states in r²SCAN, and a calculation can end in one that is up to 0.1 eV per atom above the lowest, with another gap and another ranking of the magnetic orders. In our tests against measurement, r²SCAN bound uranium's fluorides and chlorides too strongly, by 0.06 to 0.24 eV per atom, and most at its highest valences.", "The ground state's moments on uranium are the spins alone, without the orbital moments that spin–orbit coupling brings. The real moments on uranium, and their order, may be quite different, or they may vanish.", "r²SCAN puts the filled 5f levels of uranium too high and the empty ones too low, so the real gap may be much wider than r²SCAN's, as it was by 1.5 to 2 eV in our tests of three dioxides.", "With spin–orbit coupling a gap in r²SCAN+rVV10 is usually too narrow, so it needn't be nearer the real one than the gap without.", "r²SCAN+rVV10 can choose the wrong magnetic order, or give one to a crystal that really has none."], "caution": "Some of these results are doubtful; see the notes after them.", "structure": {"cell": {"a": 4.795, "b": 4.806, "c": 8.239, "alpha": 98.25, "beta": 89.16, "gamma": 108.85}, "sites": [["Tl", "1a", 0, 0, 0], ["U", "1b", 0, 0, 0.5], ["H", "2i", 0.4525, 0.6508, 0.1893], ["F", "2i", 0.2463, 0.1972, 0.3149], ["F", "2i", 0.2558, 0.7313, 0.4958], ["F", "2i", 0.2641, 0.2754, 0.7073], ["F", "2i", 0.309, 0.6347, 0.105]], "relaxed_in": "r²SCAN+rVV10", "starting_structure": "a calculated one from the Alexandria database"}, "values": {"electron_mass_mₑ": "over 50", "electron_masses_by_direction_mₑ": {"at 3° from c": 34, "at 4° from the normal to the bc plane": "over 50", "at 10° from b": "over 50"}, "electron_mass_within_layers_mₑ": "over 50", "electron_density_of_states_mass_mₑ": 23, "effective_density_of_conduction_states_at_300_K_per_cm3": 2.8e+21, "conduction_bottom_at": "Γ", "distance_to_the_next_conduction_band_of_its_spin_eV": 0.01, "distance_to_the_conduction_bottom_of_the_other_spin_eV": 0.11, "hole_mass_mₑ": "over 50", "hole_masses_by_direction_mₑ": {"along [110]": "over 50", "along [1−10]": "over 50", "normal to the ab plane": "over 50"}, "hole_mass_within_layers_mₑ": "over 50", "hole_density_of_states_mass_mₑ": 29, "effective_density_of_valence_states_at_300_K_per_cm3": 4e+21, "valence_top_at": "zone-boundary point k = (0.5, 0, −0.5)", "distance_to_the_next_valence_band_of_its_spin_eV": 1.64, "distance_to_the_valence_top_of_the_other_spin_eV": 1.64}, "ground_state": {"method": "r²SCAN+rVV10", "program": "dft", "energy_above_hull_meV_per_atom": 19, "magnetic_order": "ferromagnetic", "kind_of_order_is_decided_in_this_method": false}, "notes_on_the_results": {"notes": ["Electrons, whose edge lies at Γ: 34.1 mₑ at 3° from c, 540 at 4° from the normal to the bc plane and 1000 at 10° from b, with a harmonic mean of 93. Within the layers the mass runs from 34.2 mₑ along c to 1000 at 9° from b, with a harmonic mean of 66, or 40.6 with the heavier counted as 50. Their density-of-states mass, that of one band with both spins which would hold as many carriers as all their valleys do, is 23.2 mₑ. At the edge's own wavevector, the next band of its spin lies 0.06 eV higher. Among the states within 0.1 eV of the edge, that vertical distance falls to about 0.01 eV. The other spin's edge lies about 0.11 eV higher.", "Holes, whose edge lies at the zone-boundary point k = (0.5, 0, −0.5): 290 mₑ along [110], 3600 along [1−10] and 50000 normal to the ab plane, with a harmonic mean of 800. Within the layers the mass runs from 730 mₑ at 2° from b to 49000 at 3° from the normal to the ab plane, with a harmonic mean of 1400. Their density-of-states mass, that of one band with both spins which would hold as many carriers as all their valleys do, is 29.4 mₑ. At the edge's own wavevector, the next band of its spin lies 1.97 eV lower. Among the states within 0.1 eV of the edge, that vertical distance falls to about 1.64 eV. The other spin's edge lies about 1.64 eV lower.", "The gap of these bands, 1.99 eV, is well under HSE06's, 4.26, so their edges may be other states than the real ones, or have other shapes.", "The remaining notes are on the crystal's structure and ground state.", "The magnetic order is undecided, since the lowest states are too close to rank with confidence."], "on_the_method": {"known_error": "We have no test on magnets or on bands as narrow as its electrons' and holes', whose masses depend strongly on the functional, and whose real carriers often hop as small polarons."}}, "run_times": {"this_property": ["r²SCAN+rVV10 single point with band energies, 4 runs (12 atoms, 224 k-points, spin-polarised): from 24 s (bands at 162 k-points) to 47 s (bands at 320 k-points) on 16 vCPUs (Intel Xeon), summing to 2.3 min.", "BoltzTraP2, band interpolation and Boltzmann transport (12 atoms, 8 bands, 169 irreducible k-points): 4 s on 4 vCPUs (AMD EPYC).", "Together these used 37 vCPU-minutes."]}}